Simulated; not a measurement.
{"fragment": "SiH4", "formula": "SiH4", "covered_by": "O*, 15 in the cell, or 12.1 a nm²", "face": "tetragonal MoSi₂(112)", "about": "Part of a network of reactions for the thermal atomic layer deposition of MoSi2 on itself. The slab was cut from the crystal at rev-vdW-DF2's lattice (a = 3.215, c = 7.867 Å), and is 8.3 Å thick, with its lowest 57% of atoms held and Si outermost. In rev-vdW-DF2 it had the lowest surface energy of 19 endings of 9 low-index faces that aren't polar, each in its smallest cell, at chemical potentials midway between those of the film's equilibria with its two neighbouring solids. In rev-vdW-DF2's tests of this slab with Cl, CO and an adatom, a finer k-mesh than the energies' moved an energy of adsorption by up to 0.02 eV (1.8%), a wider cell (where the site was the same) by 0.03 eV (2.3%), and more held layers by 0.09 eV (7.4%), where the percentages are of those energies' mean size. Its outer atoms shift off their symmetric places, in patterns that lie within 0.02 eV a cell of one another. The film is taken to be this form of the crystal, though it may grow in another, or be amorphous.", "method": "Plane-wave PAW DFT in our DFT code. rev-vdW-DF2 made the structures and vibrations, from starts that learned potentials proposed, and r²SCAN+rVV10, optB88-vdW and RPBE are single points on those structures. optB88-vdW is close kin to rev-vdW-DF2, so their agreement shows little. RPBE has no dispersion, so it binds large fragments too weakly, to the slab and to each other. A star marks what is adsorbed. Energies are electronic, with no zero-point energy unless they say so. PET-MAD ran with D3 dispersion. The slab is Mo24Si60, with its lowest 48 atoms held, in a cell of 1.24 nm² by 27.5 Å, with a dipole correction. Its k-mesh is 2×2 shifted for structures and 3×3 for energies, which are extrapolated from a Gaussian smearing of 0.2 eV. Each energy had a search for lower electronic states. rev-vdW-DF2's also tested for a magnet, and the other methods have spin only where it found one. In a bond or a structure the slab's atoms are marked (s) and the layer's (l), and z is from the slab's highest atom under the layer alone. Atoms count as bonded within 1.22 times the sum of their covalent radii plus 0.1 Å, and hollows of different stacking aren't told apart. Wavenumbers are with the slab held still, so by the reduced mass the stretch of a bond to one of its atoms is too low, by up to about half where that atom is much the lighter. The layer is held still too, so the stretch of a heavy atom's bond to one of its light atoms can be several times too low. The layer's copies are spectators, and whatever the equation names is added to them. Every structure has that same count, which stay whole on the slab but are arranged anew, and its energy is taken against the layer alone, as its own search arranged it, which needn't be the lowest way. What is added can squeeze the spectators into the rest of a small cell, which can cost more than on a wide face at this coverage. Only a metal atom that is added, bare or in a complex, may bond to spectators, and not if one of its ligands is their like. Any other bond to one counts as another species, and so as another step. Whether such a layer would form, or last at a process's temperature, isn't tested here.", "the_layer_alone_in_rev-vdW-DF2": {"copies_by_their_bonds": {"O to 2 Si": 9, "O to 1 Mo and 2 Si": 6}, "it_rebuilds_the_face": "It moves atoms of the slab by up to about 1.5 Å."}, "known_errors": ["Against 9 binding energies of H, O and small molecules on Ru, Rh and Ir, derived from measurements, the mean absolute error was 0.33 eV (29% of the mean size) in rev-vdW-DF2, 0.49 (43%) in r²SCAN+rVV10, 0.33 (29%) in optB88-vdW and 0.29 (25%) in RPBE. In rev-vdW-DF2, all of them were too strong. RPBE's error is mostly that of NH₃ and two alkanes, which it binds too weakly or not at all. In rev-vdW-DF2, 7 differences between them of over 0.2 eV (0.61 on average) were 25% off, and 100% had the right sign. So rev-vdW-DF2 missed our pass mark (0.2 eV and 25%, with differences under 50% off and 85% right in sign). Trends between faces are barely tested. No measured case had a halogen, a precursor or a large ligand, or was on Mo or a compound.", "That check is of clean faces. Among spectators only two values were checked, water's binding among O on Ru and CO's barrier to burning among O on Rh (with 0.44 of a layer, against the measured 0.5), and the mean absolute error was 0.18 eV (20% of the mean size) in rev-vdW-DF2, 0.33 (37%) in r²SCAN+rVV10, 0.18 (21%) in optB88-vdW and 0.27 (30%) in RPBE. These are too few for a pass.", "A lower arrangement may exist. A fragment that is no step's reactant has seldom had such a start.", "Of 161 random states and tops on covered faces, a search twice as long from another seed found one lower by over 0.1 eV for 29 (18%), by 1.12 eV at most, and only a higher one for 25. It found one for 1 of the 2 that had none.", "In 14 random cases with no spin in the narrower cells, VASP's r²SCAN+rVV10 gave the saddles' heights over their two ends within 0.008 eV of this program's on average (1.0% of their mean size), and 0.04 eV at worst."], "search": "The learned potential PET-MAD relaxed 56 starts, and then 48 changes to the lowest. The starts brought the free molecule down onto the layer or into a hole in it, or took its poses from the clean face, so a lower form may lie behind a barrier. Some were set aside, as one of the slab's atoms left its site (2 starts); it bonded to a spectator (1 start). Another learned potential relaxed the lowest again. DFT relaxed 5 of the proposed structures.", "reaction": "SiH4(g) → SiH4*", "its_energy_eV": {"covered": {"rev-vdW-DF2": -0.42, "r²SCAN+rVV10": -0.43, "optB88-vdW": -0.49, "RPBE": 0.02, "range": "0.51 eV, 150% of their mean size (0.07 eV without RPBE)", "signs": "too near zero to tell"}, "clean": {"rev-vdW-DF2": -0.23, "r²SCAN+rVV10": -0.22, "optB88-vdW": -0.28, "RPBE": 0.1}}, "rise_from_the_clean_face_eV": {"rev-vdW-DF2": -0.19, "r²SCAN+rVV10": -0.21, "optB88-vdW": -0.22, "RPBE": -0.08, "range": "0.14 eV, 80% of their mean size (0.03 eV without RPBE)", "signs": "agree"}, "in_rev-vdW-DF2": {"bonded": "H to 1 Si", "bonded_on_the_clean_face": "no bond to the slab", "bonds_to_the_slab_Å": {"H4–Si(s)": [1.85]}, "own_bonds_Å": {"Si1–H2": 1.49, "Si1–H3": 1.48, "Si1–H4": 1.54, "Si1–H5": 1.48}, "bader_charge_e": 0.06, "bader_charges_e": {"Si1": 2.61, "H2": -0.63, "H3": -0.62, "H4": -0.67, "H5": -0.62}, "work_function_eV": {"the_layer_alone": 5.82, "with_it": 5.19}, "wavenumbers_cm-1": "46 52 117 129 290 396 838 854 907 915 979 1894 2191 2216 2231", "to_the_nearest_spectators_Å": ["H4–O(l) 2.60", "Si1–O(l) 3.41", "H5–O(l) 3.55"], "structure_Å": "Si1 0.00 0.00 3.04; H2 1.21 -0.59 3.68; H3 -1.26 -0.59 3.54; H4 0.13 -0.39 1.55; H5 0.01 1.48 3.05; Si(s) -0.61 -1.26 0.11; O(l) -0.43 -2.78 0.73; O(l) -2.18 -0.94 0.59; O(l) -0.95 3.98 0.72"}, "notes": ["SiH4* is bound differently on the clean face (no bond to the slab), so the two faces' values are of unlike states."], "notes_on_the_results": {"doubts": ["SiH4*, with the layer, moves an atom of the slab by about 1.45 Å, so it doesn't simply lie on the face as that was cut."]}, "run_times": ["a search for a fragment's layers with the learned potential PET-MAD (105 atoms): 2,355 s on 16 vCPUs (AMD EPYC).", "anneals by molecular dynamics, and relaxations with a learned potential, and not DFT (99 atoms): 109 s on one shared H100.", "relaxations with a learned potential, and not DFT, 2 runs (99 to 104 atoms): 1 to 2 s each on one shared H100.", "rev-vdW-DF2 relaxation of a slab in our DFT code, 10 runs (99 to 104 atoms): 56 to 914 s each on 16 vCPUs (AMD EPYC, Intel Xeon).", "rev-vdW-DF2 single point on a slab in our DFT code, with a search for lower electronic states, 4 runs (99 to 104 atoms): 34 to 382 s each on 16 vCPUs (AMD EPYC).", "a search for a fragment's poses with the learned potential PET-MAD (89 atoms): 135 s on 16 vCPUs (AMD EPYC).", "a search for a fragment's poses among spectators with the learned potential PET-MAD (104 atoms): 696 s on 16 vCPUs (Intel Xeon).", "r²SCAN+rVV10 single point on a slab in our DFT code, with a search for lower electronic states, 2 runs (99 to 104 atoms): 184 to 225 s each on 16 vCPUs (AMD EPYC, Intel Xeon).", "optB88-vdW single point on a slab in our DFT code, with a search for lower electronic states, 2 runs (99 to 104 atoms): 73 to 155 s each on 16 vCPUs (AMD EPYC, Intel Xeon).", "RPBE single point on a slab in our DFT code, with a search for lower electronic states, 2 runs (99 to 104 atoms): 33 to 50 s each on 16 vCPUs (AMD EPYC).", "rev-vdW-DF2 force constants of an adsorbate by finite differences in our DFT code (104 atoms): 399 s on 16 vCPUs (AMD EPYC)."]}